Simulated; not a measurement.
{"formula": "Ag2Al2SeS3", "space_group": "C2", "property": "refractive index and optical absorption", "method": {"name": "r²SCAN by independent particles, moved to HSE06's gap, without excitons, local fields, phonons or spin–orbit coupling", "program": "dft", "known_error": "In our tests on 54 crystals with direct gaps over 1.2 eV, it missed the refractive index measured below the gap by 3% on average, while Abbe numbers were about a quarter too high, and absorption near the edge was often only half the measured."}, "notes": ["The onsets share the error of HSE06's gap. In our tests on 80 compounds of Cu or Ag, HSE06 missed the measured gap by 0.35 eV on average, and was usually too narrow.", "The remaining notes are on the crystal's structure and ground state.", "r²SCAN puts Cu's and Ag's filled d levels too high, so such a compound's gap is typically 0.6 to 1.1 eV too narrow, and can close."], "structure": {"cell": {"a": 11.923, "b": 5.751, "c": 5.847, "beta": 118.54}, "sites": [["Ag", "4c", 0.134, 0, 0.8711], ["Al", "4c", 0.127, 0.5176, 0.3822], ["Se", "2a", 0, 0.2956, 0], ["S", "2b", 0, 0.7198, 0.5], ["S", "4c", 0.2508, 0.2668, 0.7026]], "relaxed_in": "r²SCAN", "starting_structure": "a calculated one from the Open Quantum Materials Database"}, "values": {"refractive_index_at_long_wavelengths": 2.31, "electronic_permittivity": 5.33, "refractive_index_at_589_nm": 2.41, "refractive_index_at_589_nm_by_polarisation": {"at 16° from a": 2.37, "along b": 2.43, "at 12° from c": 2.45}, "birefringence_at_long_wavelengths": 0.068, "birefringence_at_589_nm": 0.074, "abbe_number": 16, "onset_of_direct_absorption_at_1_per_μm_eV": 3.09, "onset_above_band_gap_eV": 0.18, "onset_of_direct_absorption_at_10_per_μm_eV": 4.34, "direct_absorption_at_589_nm_per_μm": 0, "efficiency_of_an_ideal_solar_cell_0.5_μm_thick_by_direct_absorption_percent": 4.0}, "ground_state": {"method": "r²SCAN", "program": "dft", "energy_above_hull_meV_per_atom": 3, "magnetic_order": "none"}, "notes_on_the_results": {"notes": ["Every transition is moved up by 0.60 eV, which makes the least direct gap 2.92 eV, as in HSE06. That is also its band gap.", "The transition across r²SCAN's least direct gap, at Γ, is allowed: its Kane energy 2|p|²/m is 2.1 eV, as a mean over polarisations.", "Some polarisation reaches 1 per μm at 2.95 eV, and at 3.30 eV all of them do, a spread of 0.36 eV.", "Up to 10 eV, the mean ε₂, smoothed, has peaks of 7.4 at 5.6 eV and 8.5 at 8.2 eV.", "Sunlight (AM1.5G) offers 2.3 mA/cm² above the band gap of 2.92 eV, of which a film 500 nm thick on a mirror, with no reflection at its front, absorbs 1.6. With only the radiative loss of a perfect absorber with that gap, a film's efficiency would be 4.0%."]}, "run_times": {"this_property": ["HSE06 single point with band energies (8 atoms, 60 k-points, bands at 3 k-points): 89 s on 16 vCPUs (AMD EPYC).", "r²SCAN single point with independent-particle optics, 2 runs (8 atoms, 96 k-points): 17 s (1 k-point for the optics, 14 empty bands) and 2.6 min (34 empty bands) on 4 vCPUs (AMD EPYC).", "Together these used 35 vCPU-minutes."]}}